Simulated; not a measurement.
{"formula": "C15H18O2", "space_group": "P-1", "property": "orbital make-up of the electronic states", "method": {"name": "r²SCAN+rVV10, with Löwdin's projections of the states", "program": "our DFT code", "known_error": "In our tests on 61 crystals, our DFT code and VASP agreed within 0.05 eV on a centre and 1 point on a share nine times in ten, but another choice of orbitals often changes a share by 10 to 60% of itself, and typically moves a centre by 0.1 eV, or by 0.3 for an early metal's d and 0.7 for a metal's p."}, "notes": ["Our DFT code projects the states on free atoms' orbitals, made orthogonal by Löwdin's method, and our own script averages over energy, so counts and shares are approximate.", "A shell's centre is the mean energy of the middle 80% of its filled states, over all its element's atoms, and its marks are the means around their 10% and 90% points. Its count includes its share of the bonds, so a formally empty shell has one too.", "What a shell has below the lowest energy that is counted, as in the 2s bands of N, O and F, is left out, so its count can be short.", "Energies are from the valence-band top, and states are counted down to −12 eV. A shell may have gaps between its marks, so its centre is a mean and needn't be a level. Weight in a distant band can pull a mark far out, and the centre too.", "The shares of the highest filled and the lowest empty state are means over any states that are degenerate with them. Those within 0.3 eV can differ, since a flatter band nearby can outweigh that state.", "The rest of the states lies in shells that aren't named, such as most elements' outer s, or in no orbital, as between the atoms.", "The remaining notes are on the crystal's structure and ground state.", "In a crystal of molecules, the gap in r²SCAN+rVV10 was typically 35 to 45% narrower than by G₀W₀ in our tests."], "caution": "The crystal's structure or ground state is in some doubt; see the notes after the results.", "values": {"filled_shells": {"C 2p": {"electrons_per_atom": 2.9, "centre_eV": -4.48, "lower_mark_eV": -8.9, "upper_mark_eV": -1.2}, "H 1s": {"electrons_per_atom": 0.7, "centre_eV": -5.19, "lower_mark_eV": -9.9, "upper_mark_eV": -2.3}, "O 2p": {"electrons_per_atom": 4.7, "centre_eV": -4.44, "lower_mark_eV": -8.9, "upper_mark_eV": -1.5}}, "shares_within_0.3_eV_of_the_valence_band_top_percent": {"C 2p": 96, "O 2p": 2, "H 1s": 1, "the rest": 1}, "shares_within_0.3_eV_of_the_conduction_band_bottom_percent": {"C 2p": 81, "O 2p": 12, "H 1s": 1, "the rest": 5}, "shares_of_the_highest_filled_state_percent": {"C 2p": 95, "O 2p": 2, "H 1s": 2, "the rest": 1}, "shares_of_the_lowest_empty_state_percent": {"C 2p": 83, "O 2p": 11, "H 1s": 2, "the rest": 5}}, "structure": {"cell": {"a": 5.425, "b": 11.327, "c": 11.327, "alpha": 113.61, "beta": 99.44, "gamma": 88.62}, "sites": [["C", "2i", 0.0177, 0.1902, 0.1231], ["C", "2i", 0.0481, 0.8576, 0.686], ["C", "2i", 0.091, 0.2134, 0.9277], ["C", "2i", 0.0941, 0.6727, 0.4716], ["C", "2i", 0.0981, 0.2113, 0.2617], ["C", "2i", 0.0946, 0.3462, 0.6517], ["C", "2i", 0.1297, 0.8094, 0.5702], ["C", "2i", 0.1706, 0.2298, 0.0561], ["C", "2i", 0.1252, 0.4873, 0.7468], ["C", "2i", 0.1438, 0.8439, 0.1381], ["C", "2i", 0.2171, 0.868, 0.9445], ["C", "2i", 0.2829, 0.8958, 0.539], ["C", "2i", 0.298, 0.2876, 0.3379], ["C", "2i", 0.2962, 0.8854, 0.0738], ["C", "2i", 0.3046, 0.5095, 0.8725], ["H", "2i", -0.0582, 0.5227, 0.7698], ["H", "2i", 0.0353, 0.6118, 0.5172], ["H", "2i", 0.0302, 0.288, 0.6989], ["H", "2i", 0.1014, 0.9574, 0.7499], ["H", "2i", 0.2146, 0.2436, 0.8779], ["H", "2i", 0.1889, 0.545, 0.6985], ["H", "2i", 0.2737, 0.6397, 0.4411], ["H", "2i", 0.2056, 0.8568, 0.2387], ["H", "2i", 0.2759, 0.3103, 0.6257], ["H", "2i", 0.3554, 0.273, 0.104], ["H", "2i", 0.2351, 0.4593, 0.926], ["H", "2i", 0.3418, 0.8983, 0.8952], ["H", "2i", 0.3548, 0.2967, 0.4373], ["H", "2i", 0.4118, 0.3399, 0.3031], ["H", "2i", 0.3283, 0.6117, 0.9376], ["H", "2i", 0.4091, 0.0672, 0.5876], ["H", "2i", 0.479, 0.9302, 0.1243], ["H", "2i", 0.5111, 0.5265, 0.1476], ["O", "2i", 0.2904, 0.0197, 0.6154], ["O", "2i", 0.3988, 0.8523, 0.4462]], "relaxed_in": "r²SCAN+rVV10", "starting_structure": "a measured one from the Crystallography Open Database"}, "ground_state": {"method": "r²SCAN+rVV10", "program": "our DFT code", "energy_above_hull_meV_per_atom": 145, "magnetic_order": "none"}, "notes_on_the_results": {"notes": ["The remaining notes are on the crystal's structure and ground state.", "The crystal's relaxation moved far from the starting structure.", "Its volume ends 8% smaller than in the measured structure from which it began. The calculation leaves out thermal and zero-point expansion."]}, "run_times": {"this_property": ["Our DFT code, r²SCAN+rVV10 single point with density of states (70 atoms, 45 k-points, 396-point k-mesh for the density of states): 2.6 min on 16 vCPUs (AMD EPYC)."]}}